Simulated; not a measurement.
{"formula": "NbMn2Rh3", "space_group": "Cmmm", "property": "magnetic ground state among collinear orders", "method": {"name": "r²SCAN", "program": "dft", "known_error": "On metals of V to Ni other than oxides and halides in our tests, it told rightly whether a magnet has a net moment or is an antiferromagnet in 82 of 96, made strong magnets' net moments 14% too large on average, and gave moments to 13 of 22 that have no magnetic order. Its competing phases and elements may have used any of our builds. Put on one zero, their energies agreed within 0.13 meV per atom in nine of ten, but about one magnetic run in fifty ended in another state."}, "notes": ["The moments are spins alone, and a site's is that within a sphere whose radius is about 0.4 of its atom's shortest bond.", "A label such as Mn1 counts that element's sites, in the structure's order.", "The polarisation is averaged over about 0.1 eV.", "Moments that are too large can reverse the polarisation's sign, as they do in iron.", "In our tests r²SCAN made most magnetic metals' net moments too large, a few by over half. A weak moment can be several times too large, and even a large one may not be real.", "r²SCAN's large moments on Mn made several metals' volumes over 5% too large in our tests."], "caution": "Some of these results are doubtful; see the notes after them.", "structure": {"cell": {"a": 4.397, "b": 13.175, "c": 6.145}, "sites": [["Nb", "4i", 0, 0.34, 0], ["Mn", "2a", 0, 0, 0], ["Mn", "2d", 0, 0, 0.5], ["Mn", "4j", 0, 0.3324, 0.5], ["Rh", "4l", 0, 0.5, 0.2536], ["Rh", "8n", 0, 0.1687, 0.2467]], "relaxed_in": "r²SCAN", "starting_structure": "a calculated one from the Alexandria database"}, "values": {"magnetic_order": "ferromagnetic", "kind_of_order_is_decided_in_this_method": true, "net_moment_μB_per_formula_unit": 9.77, "magnetisation_T": 1.28, "site_moments_μB": {"Mn1": 3.99, "Mn2": 4.08, "Mn3": 4.02, "Rh1": 0.59, "Rh2": 0.54}, "spin_polarisation_at_fermi_level_percent": 34, "list_of_orders": [{"order": "parallel spins", "energy_meV_per_magnetic_atom": 0}, {"order": "spins opposed in half of the Mn1–Mn2 pairs at 3.07 Å, none of the Mn3–Mn3 pairs at 3.09 Å and none of the Mn2–Mn3 pairs at 3.12 Å", "energy_meV_per_magnetic_atom": 23}, {"order": "spins opposed in all of the Mn1–Mn2 pairs at 3.07 Å, none of the Mn3–Mn3 pairs at 3.09 Å and none of the Mn2–Mn3 pairs at 3.12 Å", "energy_meV_per_magnetic_atom": 31}]}, "ground_state": {"method": "r²SCAN", "program": "dft", "energy_above_hull_meV_per_atom": 0}, "notes_on_the_results": {"notes": ["By their coarse meshes of k-points, the list's energies can be several meV off.", "This is the lowest state found from 19 collinear starts. The list's distances and energies, per Mn, are from rougher runs with fewer k-points, on the structure relaxed from parallel spins. With the two compared states relaxed and with the full k-points, the best other state lies 15.3 meV per Mn higher. The list leaves out further states, from +41 up."]}}